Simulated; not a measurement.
{"material": "amorphous P₀.₇Hf₀.₃O₂.₃₅ on 4H-SiC", "family": "amorphous insulators on GaN and silicon carbide", "design": {"channel": "4H-SiC", "host": "P", "guest": "Hf", "share": 0.3, "nitrogen": 0}, "what": "one cell of amorphous P₀.₇Hf₀.₃O₂.₃₅", "formula": "Hf10O75P22", "method": "Quenched from the melt with the learned potential PET-MAD, which also gave the vibrations, and relaxed with its cell in r²SCAN (our DFT code). The gap with vibrations is from one snapshot, so its difference from the gap at rest is noisy. A gap is at Γ. It passes over one filled level for every 20 anions, and up to as many empty ones that are spread over fewer than ten atoms. The optical permittivity is from r²SCAN in VASP.", "check_against_measurements": {"summary": "Barriers for holes were compared with 18 photoemission values from three groups, mostly of simple oxides on GaN. A change of insulator within one group's values was 0.63 eV off, against 1.03 eV for predicting no change, but among the metal oxides alone it was hardly better than predicting no change. Barriers for electrons failed the same check (1.6 eV off, no better than no change), and oxynitrides, the interface's own dipole and the other properties are unchecked.", "properties": {"barrier for holes": {"bar": "missed, with an error in a change of 0.63 eV, where 0.5 was allowed and predicting no change gives 1.03", "least_change_taken_as_resolved": "0.65 eV"}}, "failed": {"barrier for electrons": "an error in a change of 1.63 eV, against a bar of 0.50 and 1.60 for predicting no change"}}, "known_limit": "Against 12 measured cases on GaN and SiC, ten of this method's conduction edges were within about 0.8 eV, as often high as low. MgO's was about 3 eV too low, and that of an oxide of Al and Ti 1.5 eV too high. So a change in the barrier for electrons between insulators was no better than predicting none.", "caveats": ["By our own rule, a cell is partly crystallised if its cations' strongest Bragg peak is over half a perfect crystal's. Glassy ones have 0.15 to 0.4 of it, and some lie between.", "The hybrid's gaps of these glasses can miss those of real films by about 2 eV either way. Silica's is 9.9 eV against a measured 8.9 (Afanas'ev and Stesmans, 2000), and MgO's barriers on GaN are 2.3 eV for holes and 0.1 for electrons, against a measured 1.2 and 2.8 (Supardan and colleagues, 2019)."], "quench_ps": 13.8, "partly_crystallised": false, "density_g_cm3": 3.114, "optical_permittivity_zz": 2.18, "gap_ev": {"r2scan": 5.018, "hse06": 6.21, "dielectric_dependent_pbe0": 9.133, "dielectric_dependent_pbe0_with_vibrations": 9.114}, "cations": {"Hf": {"anions_around": 5.8, "median_bond_angstrom": 2.064}, "P": {"anions_around": 4.0, "median_bond_angstrom": 1.53}}, "largest_force_left_ev_angstrom": 0.053, "structure_from_learned_potential": {"lattice_angstrom": [[12.533, 0.0, 0.0], [0.0, 12.533, 0.0], [0.0, 0.0, 12.533]], "sites_fractional": [["P", 0.0876, 0.4937, 0.3477], ["P", 0.9337, 0.987, 0.7885], ["Hf", 0.8421, 0.6365, 0.341], ["O", 0.6007, 0.4477, 0.5276], ["O", 0.6393, 0.9047, 0.4049], ["O", 0.4711, 0.7809, 0.6124], ["O", 0.5089, 0.674, 0.8362], ["P", 0.7701, 0.6996, 0.6007], ["O", 0.9778, 0.872, 0.5434], ["O", 0.3424, 0.9652, 0.6417], ["O", 0.6227, 0.914, 0.7976], ["O", 0.2722, 0.8565, 0.4893], ["O", 0.8137, 0.9585, 0.7799], ["O", 0.2737, 0.0574, 0.4825], ["O", 0.5321, 0.3493, 0.3226], ["O", 0.3513, 0.4632, 0.2498], ["O", 0.4812, 0.579, 0.6251], ["O", 0.1723, 0.5701, 0.3909], ["O", 0.7119, 0.7372, 0.3212], ["P", 0.503, 0.2425, 0.2722], ["O", 0.1106, 0.2276, 0.5299], ["P", 0.7684, 0.3597, 0.0945], ["O", 0.6482, 0.6051, 0.042], ["O", 0.4002, 0.8406, 0.8078], ["O", 0.5151, 0.0352, 0.071], ["O", 0.8601, 0.0849, 0.2963], ["P", 0.7354, 0.5473, 0.102], ["P", 0.1141, 0.2271, 0.0286], ["O", 0.0346, 0.9545, 0.371], ["Hf", 0.0192, 0.0673, 0.2394], ["Hf", 0.453, 0.9204, 0.1453], ["O", 0.6954, 0.058, 0.9144], ["O", 0.1446, 0.9631, 0.6038], ["O", 0.677, 0.6098, 0.6295], ["O", 0.8048, 0.6138, 0.1726], ["O", 0.2026, 0.3014, 0.0801], ["Hf", 0.25, 0.3458, 0.2206], ["O", 0.3455, 0.6613, 0.2767], ["O", 0.5021, 0.1966, 0.9273], ["P", 0.005, 0.8475, 0.4156], ["Hf", 0.2422, 0.7237, 0.3904], ["O", 0.5709, 0.2232, 0.1761], ["O", 0.4078, 0.979, 0.2894], ["O", 0.0925, 0.9347, 0.1579], ["Hf", 0.3402, 0.1014, 0.343], ["Hf", 0.6245, 0.1412, 0.0359], ["O", 0.8023, 0.4689, 0.0273], ["P", 0.245, 0.0983, 0.8785], ["O", 0.8498, 0.3151, 0.1638], ["O", 0.9709, 0.0389, 0.884], ["P", 0.0283, 0.9389, 0.6324], ["O", 0.0524, 0.2756, 0.9437], ["O", 0.7565, 0.5069, 0.3576], ["O", 0.6928, 0.7924, 0.5595], ["O", 0.7465, 0.8631, 0.9516], ["P", 0.1052, 0.2635, 0.4198], ["P", 0.4033, 0.5704, 0.2209], ["O", 0.7201, 0.0752, 0.1466], ["O", 0.3383, 0.6813, 0.9217], ["O", 0.2204, 0.266, 0.3594], ["O", 0.1952, 0.1326, 0.9851], ["O", 0.6848, 0.4443, 0.162], ["O", 0.9116, 0.7929, 0.365], ["P", 0.4281, 0.1335, 0.8586], ["O", 0.3197, 0.1965, 0.8306], ["P", 0.6728, 0.8478, 0.2987], ["P", 0.6884, 0.9151, 0.5233], ["O", 0.357, 0.0432, 0.9171], ["O", 0.4959, 0.1597, 0.3617], ["O", 0.8254, 0.6533, 0.5033], ["O", 0.5775, 0.8508, 0.2283], ["O", 0.1259, 0.4462, 0.2415], ["P", 0.8113, 0.0229, 0.204], ["O", 0.3808, 0.2392, 0.2343], ["Hf", 0.4936, 0.9286, 0.7042], ["Hf", 0.6077, 0.4843, 0.3586], ["O", 0.2245, 0.8374, 0.2759], ["P", 0.587, 0.5636, 0.5581], ["O", 0.7898, 0.9708, 0.5263], ["P", 0.2647, 0.9584, 0.5516], ["O", 0.9631, 0.0396, 0.668], ["O", 0.0366, 0.2042, 0.339], ["O", 0.9822, 0.5526, 0.3363], ["O", 0.0617, 0.1701, 0.1226], ["P", 0.4056, 0.6811, 0.6104], ["O", 0.9071, 0.9973, 0.1353], ["O", 0.573, 0.6212, 0.4526], ["P", 0.3949, 0.7212, 0.8243], ["O", 0.0726, 0.3929, 0.4221], ["O", 0.3346, 0.6601, 0.5166], ["O", 0.8299, 0.7243, 0.6963], ["O", 0.5916, 0.9605, 0.5818], ["O", 0.5211, 0.5698, 0.2533], ["O", 0.7028, 0.291, 0.0208], ["O", 0.0072, 0.8828, 0.7429], ["Hf", 0.497, 0.659, 0.0005], ["O", 0.4839, 0.7963, 0.0503], ["O", 0.0927, 0.7649, 0.4299], ["P", 0.2054, 0.9312, 0.1986], ["O", 0.1812, 0.0415, 0.8012], ["O", 0.2089, 0.0445, 0.2592], ["O", 0.2918, 0.9279, 0.113], ["O", 0.7669, 0.9114, 0.2486], ["O", 0.3393, 0.6728, 0.7177], ["O", 0.4802, 0.0831, 0.7626], ["P", 0.7163, 0.9434, 0.8731], ["O", 0.4002, 0.5774, 0.0993]]}, "structure_after_r2scan": {"lattice_angstrom": [[12.579, 0.0, 0.183], [0.0, 12.029, -0.087], [0.183, -0.087, 12.925]], "sites_fractional": [["P", 0.0873, 0.4921, 0.3467], ["P", 0.9277, 0.0016, 0.7836], ["Hf", 0.8406, 0.6329, 0.3406], ["O", 0.6089, 0.4422, 0.5336], ["O", 0.6302, 0.9125, 0.3938], ["O", 0.4597, 0.774, 0.6184], ["O", 0.5187, 0.673, 0.8366], ["P", 0.7586, 0.7071, 0.5895], ["O", 0.9683, 0.8953, 0.5412], ["O", 0.336, 0.9756, 0.6451], ["O", 0.6222, 0.9126, 0.7747], ["O", 0.2745, 0.8596, 0.4962], ["O", 0.8086, 0.9741, 0.7737], ["O", 0.283, 0.0652, 0.4822], ["O", 0.5257, 0.3445, 0.3328], ["O", 0.361, 0.4771, 0.2156], ["O", 0.4727, 0.565, 0.6275], ["O", 0.1713, 0.5667, 0.3947], ["O", 0.708, 0.7321, 0.3261], ["P", 0.5079, 0.2383, 0.2692], ["O", 0.116, 0.2206, 0.5187], ["P", 0.7752, 0.3525, 0.0849], ["O", 0.6602, 0.6104, 0.0487], ["O", 0.4022, 0.8408, 0.8093], ["O", 0.5012, 0.0494, 0.0967], ["O", 0.8551, 0.0866, 0.2824], ["P", 0.7454, 0.547, 0.1036], ["P", 0.1185, 0.2288, 0.0379], ["O", 0.0354, 0.9555, 0.3688], ["Hf", 0.0181, 0.0597, 0.2368], ["Hf", 0.4545, 0.9108, 0.1463], ["O", 0.6762, 0.0434, 0.915], ["O", 0.1409, 0.9766, 0.5986], ["O", 0.663, 0.622, 0.6306], ["O", 0.8123, 0.6143, 0.1753], ["O", 0.2164, 0.2929, 0.0852], ["Hf", 0.261, 0.3499, 0.2173], ["O", 0.364, 0.6579, 0.3146], ["O", 0.4969, 0.1966, 0.9362], ["P", 0.0031, 0.8508, 0.4229], ["Hf", 0.2418, 0.7208, 0.4072], ["O", 0.5799, 0.2359, 0.175], ["O", 0.4033, 0.956, 0.2931], ["O", 0.0963, 0.9204, 0.1638], ["Hf", 0.3449, 0.091, 0.3389], ["Hf", 0.6197, 0.1379, 0.0376], ["O", 0.8133, 0.4687, 0.0259], ["P", 0.2424, 0.0945, 0.8815], ["O", 0.8555, 0.2988, 0.1451], ["O", 0.9631, 0.0528, 0.8779], ["P", 0.0241, 0.9565, 0.6289], ["O", 0.0589, 0.2924, 0.965], ["O", 0.7586, 0.4956, 0.3511], ["O", 0.683, 0.799, 0.5421], ["O", 0.7407, 0.8411, 0.9174], ["P", 0.1074, 0.2578, 0.4126], ["P", 0.4211, 0.5881, 0.2311], ["O", 0.7235, 0.0667, 0.1327], ["O", 0.3558, 0.6831, 0.9356], ["O", 0.2202, 0.2671, 0.3503], ["O", 0.1834, 0.1239, 0.9836], ["O", 0.6944, 0.4381, 0.1563], ["O", 0.9106, 0.7922, 0.3761], ["P", 0.4248, 0.1343, 0.8666], ["O", 0.3168, 0.2004, 0.8429], ["P", 0.6674, 0.8436, 0.2957], ["P", 0.6724, 0.9263, 0.5108], ["O", 0.353, 0.0387, 0.9207], ["O", 0.5053, 0.1415, 0.3439], ["O", 0.8105, 0.6445, 0.4986], ["O", 0.5763, 0.836, 0.2245], ["O", 0.1321, 0.4461, 0.2432], ["P", 0.8114, 0.0173, 0.194], ["O", 0.3865, 0.2355, 0.2355], ["Hf", 0.4867, 0.9298, 0.6993], ["Hf", 0.6108, 0.4775, 0.3696], ["O", 0.2177, 0.8219, 0.2852], ["P", 0.5809, 0.5609, 0.5625], ["O", 0.7692, 0.9912, 0.5167], ["P", 0.2654, 0.9682, 0.5544], ["O", 0.9611, 0.0619, 0.6697], ["O", 0.0376, 0.1941, 0.3387], ["O", 0.9848, 0.5556, 0.3344], ["O", 0.0649, 0.1691, 0.1284], ["P", 0.3939, 0.67, 0.6249], ["O", 0.91, 0.9827, 0.1325], ["O", 0.5633, 0.6173, 0.4598], ["P", 0.4035, 0.7177, 0.8331], ["O", 0.0655, 0.3883, 0.4161], ["O", 0.314, 0.6508, 0.5433], ["O", 0.8209, 0.7442, 0.6758], ["O", 0.5708, 0.9658, 0.5682], ["O", 0.5346, 0.563, 0.2615], ["O", 0.7062, 0.286, 0.0124], ["O", 0.0015, 0.8948, 0.734], ["Hf", 0.5198, 0.6771, 0.9987], ["O", 0.5187, 0.8277, 0.0226], ["O", 0.09, 0.7688, 0.4477], ["P", 0.2069, 0.9149, 0.2055], ["O", 0.1846, 0.0362, 0.8026], ["O", 0.214, 0.0361, 0.2582], ["O", 0.2946, 0.9008, 0.1218], ["O", 0.7623, 0.9055, 0.2426], ["O", 0.3419, 0.6599, 0.7375], ["O", 0.4768, 0.0865, 0.7697], ["P", 0.7082, 0.9351, 0.8557], ["O", 0.4272, 0.6473, 0.1277]]}, "run_times": ["r²SCAN and HSE06 on the channel's crystal in our DFT code (8 atoms): 8 s on 16 vCPUs (Intel Xeon).", "melt, quench and vibrations of the glass with PET-MAD, 6 runs (107 atoms): 994 to 3,502 s each on 4 vCPUs (AMD EPYC, Intel Xeon).", "r²SCAN relaxation of the glass in our DFT code, 6 runs (107 atoms): 301 to 985 s each on 16 vCPUs (AMD EPYC, Intel Xeon).", "levels of the glass in our DFT code, once with HSE06 and twice with dielectric-dependent PBE0, 6 runs (107 atoms): 343 to 1,251 s each on 16 vCPUs (AMD EPYC, Intel Xeon).", "melt and quench of the insulator on the channel with PET-MAD, 10 runs (277 atoms): 511 to 1,901 s each on 16 vCPUs (AMD EPYC, Intel Xeon).", "r²SCAN relaxation of the stack in our DFT code, 10 runs (373 atoms): 292 to 598 s each on 16 vCPUs (Intel Xeon)."]}